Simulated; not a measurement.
{"formula": "Hg4CdS5", "space_group": "P3m1", "property": "orbital make-up of the electronic states", "method": {"name": "r²SCAN+rVV10, with Löwdin's projections of the states", "program": "our DFT code", "known_error": "In our tests on 61 crystals, our DFT code and VASP agreed within 0.05 eV on a centre and 1 point on a share nine times in ten, but another choice of orbitals often changes a share by 10 to 60% of itself, and typically moves a centre by 0.1 eV, or by 0.3 for an early metal's d and 0.7 for a metal's p."}, "notes": ["Our DFT code projects the states on free atoms' orbitals, made orthogonal by Löwdin's method, and our own script averages over energy, so counts and shares are approximate.", "A shell's centre is the mean energy of the middle 80% of its filled states, over all its element's atoms, and its marks are the means around their 10% and 90% points. Its count includes its share of the bonds, so a formally empty shell has one too.", "In our tests against measurement (in arXiv:1505.05245 and arXiv:2007.11150), r²SCAN put the d states of Zn and Cd 1.6 to 3.2 eV too high.", "Energies are from the valence-band top, and states are counted down to −17 eV. A shell may have gaps between its marks, so its centre is a mean and needn't be a level. Weight in a distant band can pull a mark far out, and the centre too.", "The shares of the highest filled and the lowest empty state are means over any states that are degenerate with them. Those within 0.3 eV can differ, since a flatter band nearby can outweigh that state.", "These states are calculated without spin–orbit coupling, which would split Hg 5d, and could mix or swap the make-up of the band edges."], "caution": "Some of these results are doubtful; see the notes after them.", "structure": {"cell": {"a": 4.165, "c": 33.946}, "sites": [["Hg", "1a", 0, 0, 0], ["Hg", "1a", 0, 0, 0.1988], ["Hg", "1a", 0, 0, 0.3979], ["Hg", "1a", 0, 0, 0.5987], ["Hg", "1a", 0, 0, 0.7994], ["Hg", "1b", "1/3", "2/3", 0.4984], ["Hg", "1b", "1/3", "2/3", 0.6991], ["Hg", "1b", "1/3", "2/3", 0.8998], ["Cd", "1b", "1/3", "2/3", 0.1], ["Cd", "1b", "1/3", "2/3", 0.2989], ["S", "1a", 0, 0, 0.1235], ["S", "1a", 0, 0, 0.3225], ["S", "1a", 0, 0, 0.5233], ["S", "1a", 0, 0, 0.724], ["S", "1a", 0, 0, 0.9247], ["S", "1b", "1/3", "2/3", 0.025], ["S", "1b", "1/3", "2/3", 0.224], ["S", "1b", "1/3", "2/3", 0.423], ["S", "1b", "1/3", "2/3", 0.6237], ["S", "1b", "1/3", "2/3", 0.8244]], "relaxed_in": "r²SCAN+rVV10", "starting_structure": "a calculated one from the Alexandria database"}, "values": {"filled_shells": {"Hg 5d": {"electrons_per_atom": 10.0, "centre_eV": -6.49, "lower_mark_eV": -7.0, "upper_mark_eV": -4.7}, "Cd 4d": {"electrons_per_atom": 10.0, "centre_eV": -8.09, "lower_mark_eV": -8.3, "upper_mark_eV": -7.5}, "S 3p": {"electrons_per_atom": 5.1, "centre_eV": -2.71, "lower_mark_eV": -6.5, "upper_mark_eV": -0.9}}, "shares_within_0.3_eV_of_the_valence_band_top_percent": {"S 3p": 83, "Hg 5d": 14, "the rest": 2}, "shares_within_0.3_eV_of_the_conduction_band_bottom_percent": {"S 3p": 24, "Hg 5d": 3, "the rest": 73}, "shares_of_the_highest_filled_state_percent": {"S 3p": 83, "Hg 5d": 15, "the rest": 1}, "shares_of_the_lowest_empty_state_percent": {"S 3p": 9, "Hg 5d": 1, "the rest": 90}}, "ground_state": {"method": "r²SCAN+rVV10", "program": "our DFT code", "energy_above_hull_meV_per_atom": 36, "magnetic_order": "none"}, "notes_on_the_results": {"notes": ["At the conduction-band bottom the band is so light that few k-points lie near it, so the shares within 0.3 eV of it may be off by 10 points.", "The rest of the states lies in shells that aren't named, such as most elements' outer s, or in no orbital, as between the atoms. At the conduction-band bottom it is so large that the named shells are a poor description. Most metals' empty p shells aren't projected on, so their neighbours' counts and shares take in part of that weight.", "The remaining notes are on the crystal's structure and ground state.", "In r²SCAN+rVV10, a gap as narrow as this crystal's is often half the real one, or less."]}, "run_times": {"this_property": ["Our DFT code, r²SCAN+rVV10 single point with density of states (20 atoms, 300 k-points, 675-point k-mesh for the density of states): 91 s on 16 vCPUs (AMD EPYC)."]}}